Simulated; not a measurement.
{"series": "Knocking atoms off bare TiN(111), ending in Ti, along the normal", "what_changes": "the kicked atoms", "about": "These values are gathered from the members' own records, and the series may have further members that aren't given here. A pair of members is compared in the methods that have both. The methods disagree on it if two put it in opposite orders, each by more than any stated margin, and it's otherwise too close to tell if one is within that margin. Signs are counted likewise. A percentage is null where the mean size is within the margin. Agreement between methods doesn't show that they're right.", "quantities": [{"quantity": "the least kick that takes it off, in eV", "methods_and_checks": ["Molecular dynamics in r²SCAN in VASP, on few k-points, with each threshold found to within 3%. Where surfaces are compared, each has one site, chosen for its few bonds to the host, and beside a foreign atom if any is. It needn't be the easiest site. A group's atoms all get the same velocity, and the threshold for a recoil of just one of them could be quite different. A sample was searched again in other functionals. Three thresholds in r²SCAN were checked against electron-beam damage. A threshold's largest part is the energy to free an atom, which was checked by 24 elements' cohesive energies, without zero-point or spin–orbit terms. In r²SCAN those are a mean of 0.36 eV (6%) off, and the differences between elements 0.51 eV (25%), of which 94% have the right sign. The three thresholds meet the marks that were set beforehand, and those differences miss theirs, of 20%. Neither check has a surface of this sort, so it's unchecked."], "members": [{"member": "N from atom 70, with 6 bonds to Ti", "note": "It probably has to squeeze past another atom. Its own record lists doubts.", "r²SCAN": 9.47}, {"member": "Ti from atom 72, with 3 bonds to N", "note": "Its own record lists doubts.", "r²SCAN": 7.01}]}, {"quantity": "the frozen removal energy, in eV", "methods_and_checks": ["In VASP, on few k-points. The energy to take the kicked atoms far away with every atom frozen, theirs and the slab's, as single points on the r²SCAN structure. The slab and the free atoms are each neutral, and each the lowest that a few starting spins led to. The other methods start from r²SCAN's electronic states, and only rVV10 has long-range dispersion. Nothing relaxes, so it's more than a desorption energy. It can't be measured."], "members": [{"member": "N from atom 70, with 6 bonds to Ti", "note": "Its own record lists doubts.", "r²SCAN": 8.67, "r²SCAN+rVV10": 8.84, "PBEsol": 9.49, "RPBE": 8.11}, {"member": "Ti from atom 72, with 3 bonds to N", "note": "Its own record lists doubts.", "r²SCAN": 6.76, "r²SCAN+rVV10": 7.07, "PBEsol": 8.07, "RPBE": 6.44}], "agreement": {"margin": 0.1, "all methods": {"on_each_member's_sign": {"agree": 2, "disagree": 0}, "on_each_pair's_order": {"agree": 1, "disagree": 0}}, "r²SCAN+rVV10 against r²SCAN": {"on_each_member's_sign": {"agree": 2, "disagree": 0}, "on_each_pair's_order": {"agree": 1, "disagree": 0}, "mean_difference": 0.24, "mean_absolute_difference_as_percent_of_the_mean_size": 3.1, "mean_absolute_difference_in_changes_between_members_as_percent_of_their_mean_size": 7.3}, "PBEsol against r²SCAN": {"on_each_member's_sign": {"agree": 2, "disagree": 0}, "on_each_pair's_order": {"agree": 1, "disagree": 0}, "mean_difference": 1.07, "mean_absolute_difference_as_percent_of_the_mean_size": 13.8, "mean_absolute_difference_in_changes_between_members_as_percent_of_their_mean_size": 25.7}, "RPBE against r²SCAN": {"on_each_member's_sign": {"agree": 2, "disagree": 0}, "on_each_pair's_order": {"agree": 1, "disagree": 0}, "mean_difference": -0.44, "mean_absolute_difference_as_percent_of_the_mean_size": 5.7, "mean_absolute_difference_in_changes_between_members_as_percent_of_their_mean_size": 12.6}}}]}